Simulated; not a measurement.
{"formula": "YCu", "space_group": "Pm-3m", "property": "relaxed structure and ground state", "method": {"name": "optB86b-vdW", "program": "VASP 6.6.1", "in_general": "The crystal is relaxed with density functional theory in VASP, a plane-wave PAW code, using optB86b-vdW, a nonlocal van der Waals functional, with spin. DFT starts from a learned potential's guess (PET-MAD or PET-OMat) where that lies near the starting structure, and from the starting structure too where the guess goes far. A few collinear magnetic orders are tried wherever a moment survives, and the relaxation keeps the starting symmetry unless such an order lowers it. All this is at 0 K, for perfectly ordered crystals, without zero-point energy, spin–orbit coupling or a Hubbard U. VASP gives the energies, forces and stresses, and our own optimiser moves the atoms and the cell, with the stress corrected for the finite cutoff."}, "structure": {"cell": {"a": 3.448}, "sites": [["Y", "1a", 0, 0, 0], ["Cu", "1b", 0.5, 0.5, 0.5]], "relaxed_in": "optB86b-vdW", "starting_structure": "a calculated one from the Materials Project", "before_relaxation": {"space_group": "Pm-3m", "cell": {"a": 3.458}, "sites": [["Y", "1a", 0, 0, 0], ["Cu", "1b", 0.5, 0.5, 0.5]]}}, "values": {"volume_Å3_per_atom": 20.5, "density_g_per_cm3": 6.17, "formation_energy_eV_per_atom": -0.276, "band_gap_eV": 0.0, "magnetic_order": "none"}, "notes_on_the_results": {"notes": ["Relaxed YCu: space group Pm-3m, 2 atoms in the primitive cell, 20.50 Å³ per atom, 6.17 g/cm³", "Neighbours: Y has 8 Cu at 2.99 Å and 6 Y at 3.45 Å. Cu has 8 Y at 2.99 Å and 6 Cu at 3.45 Å.", "Formation energy: −0.276 eV per atom, from hcp Y (space group P6_3/mmc) and fcc Cu (space group Fm-3m).", "Magnetism: no moments. No lower state came from starting with parallel spins.", "Band gap (optB86b-vdW): none, so it is a metal. The density of states at the Fermi level, averaged over about 0.1 eV, is 0.57 per eV per atom."]}, "run_times": {"this_calculation": ["VASP, optB86b-vdW single point, 3 runs (2 atoms, light settings): from 11 s (108 k-points, spin-polarised) to 22 s (11×11×11 k-mesh, spin-polarised) on 16 vCPUs, summing to 48 s.", "The learned potential PET-OMat, finite-difference Hessian to precondition DFT's relaxation, 2 runs (2 atoms): 10 to 12 s each on 4 vCPUs (AMD EPYC).", "VASP, optB86b-vdW relaxation, 2 runs (2 atoms, 3 steps): 43 s (1,024 k-points) and 65 s (2,916 k-points) on 16 vCPUs.", "VASP, optB86b-vdW single point with band energies (2 atoms, 1,024 k-points, bands at 118 k-points): 27 s on 16 vCPUs (AMD EPYC).", "Together these used 50 vCPU-minutes."]}}